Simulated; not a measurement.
{"formula": "La3SbO3", "space_group": "C2/m", "property": "shifts of the vibrations at Γ with pressure", "method": {"name": "harmonic modes at Γ, from force constants by perturbation theory in r²SCAN, in cells with 2% less and more volume, with the shape and atoms relaxed", "program": "The DFT code, with our own scripts for the modes and their slopes", "known_error": "In our tests on 14 insulators without moments, half of 62 measured slopes, all under 10 cm⁻¹ per GPa, were met within 0.4, and nine in ten within 1.1."}, "notes": ["A Grüneisen parameter is −d ln ν/d ln V, and a slope is that times the frequency over the bulk modulus, both at zero pressure and 0 K.", "Under 50 cm⁻¹ neither a Grüneisen parameter nor a slope counts as a value, since a small error in the forces can change them much.", "In our tests, two codes' Grüneisen parameters differed by up to 0.15 for lines above 170 cm⁻¹, and mostly by up to 0.4 for those from 90 to 150, and none under 90 was compared. For a line near 90 cm⁻¹ that pressure softens fast, they were −5.9 and −4.4.", "Polar modes are taken at their transverse frequencies.", "The cell's angles change too, so the axes' changes needn't add up to the volume's.", "The values leave out spin–orbit coupling."], "structure": {"cell": {"a": 13.893, "b": 4.123, "c": 12.379, "beta": 118.66}, "sites": [["La", "4i", 0.1192, 0, 0.4442], ["La", "4i", 0.1279, 0, 0.8989], ["La", "4i", 0.3462, 0, 0.7933], ["Sb", "4i", 0.377, 0, 0.317], ["O", "4i", 0.064, 0, 0.2024], ["O", "4i", 0.3104, 0, 0.589], ["O", "4i", 0.3392, 0, 0.9883]], "relaxed_in": "r²SCAN", "starting_structure": "a measured one from the Crystallography Open Database"}, "values": {"highest_mode_slope_cm-1_per_GPa": 6.2, "highest_mode_gruneisen_parameter": 1.13, "least_gruneisen_parameter_of_modes_from_50_cm-1": 0.0, "modes": [{"frequency_cm-1": 47, "symmetry": "Ag", "allowed_in": "Raman", "gruneisen_parameter": null, "slope_cm-1_per_GPa": null, "kinetic_energy_and_motion": "La 75%, Sb 22%"}, {"frequency_cm-1": 67, "symmetry": "Bg", "allowed_in": "Raman", "gruneisen_parameter": 1.5, "slope_cm-1_per_GPa": 1.2, "kinetic_energy_and_motion": "La 55%, Sb 41%"}, {"frequency_cm-1": 70, "symmetry": "Au", "allowed_in": "infrared", "gruneisen_parameter": 1.2, "slope_cm-1_per_GPa": 1.0, "kinetic_energy_and_motion": "La 94%"}, {"frequency_cm-1": 73, "symmetry": "Bu", "allowed_in": "infrared", "gruneisen_parameter": 1.5, "slope_cm-1_per_GPa": 1.3, "kinetic_energy_and_motion": "La 95%"}, {"frequency_cm-1": 84, "symmetry": "Ag", "allowed_in": "Raman", "gruneisen_parameter": 0.0, "slope_cm-1_per_GPa": 0.0, "kinetic_energy_and_motion": "La 60%, Sb 37%"}, {"frequency_cm-1": 86, "symmetry": "Bg", "allowed_in": "Raman", "gruneisen_parameter": 1.9, "slope_cm-1_per_GPa": 1.9, "kinetic_energy_and_motion": "Sb 50%, La 48%"}, {"frequency_cm-1": 90, "symmetry": "Au", "allowed_in": "infrared", "gruneisen_parameter": 2.9, "slope_cm-1_per_GPa": 3.1, "kinetic_energy_and_motion": "Sb 76%, La 24%"}, {"frequency_cm-1": 95, "symmetry": "Bu", "allowed_in": "infrared", "gruneisen_parameter": 1.8, "slope_cm-1_per_GPa": 2.0, "kinetic_energy_and_motion": "Sb 76%, La 22%"}, {"frequency_cm-1": 97, "symmetry": "Ag", "allowed_in": "Raman", "gruneisen_parameter": 2.5, "slope_cm-1_per_GPa": 2.9, "kinetic_energy_and_motion": "La 49%, Sb 49%"}, {"frequency_cm-1": 99, "symmetry": "Bu", "allowed_in": "infrared", "gruneisen_parameter": 2.4, "slope_cm-1_per_GPa": 2.7, "kinetic_energy_and_motion": "Sb 51%, La 39%"}, {"frequency_cm-1": 103, "symmetry": "Au", "allowed_in": "infrared", "gruneisen_parameter": 1.2, "slope_cm-1_per_GPa": 1.5, "kinetic_energy_and_motion": "La 95%"}, {"frequency_cm-1": 105, "symmetry": "Ag", "allowed_in": "Raman", "gruneisen_parameter": 2.1, "slope_cm-1_per_GPa": 2.7, "kinetic_energy_and_motion": "La 73%, Sb 19%"}, {"frequency_cm-1": 107, "symmetry": "Bg", "allowed_in": "Raman", "gruneisen_parameter": 1.2, "slope_cm-1_per_GPa": 1.5, "kinetic_energy_and_motion": "La 90%"}, {"frequency_cm-1": 111, "symmetry": "Bg", "allowed_in": "Raman", "gruneisen_parameter": 1.4, "slope_cm-1_per_GPa": 1.8, "kinetic_energy_and_motion": "La 100%"}, {"frequency_cm-1": 114, "symmetry": "Ag", "allowed_in": "Raman", "gruneisen_parameter": 2.2, "slope_cm-1_per_GPa": 2.9, "kinetic_energy_and_motion": "La 59%, Sb 38%"}, {"frequency_cm-1": 124, "symmetry": "Bu", "allowed_in": "infrared", "gruneisen_parameter": 1.2, "slope_cm-1_per_GPa": 1.7, "kinetic_energy_and_motion": "La 78%, Sb 19%"}, {"frequency_cm-1": 136, "symmetry": "Ag", "allowed_in": "Raman", "gruneisen_parameter": 1.5, "slope_cm-1_per_GPa": 2.5, "kinetic_energy_and_motion": "La 61%, Sb 25%"}, {"frequency_cm-1": 137, "symmetry": "Bu", "allowed_in": "infrared", "gruneisen_parameter": 2.8, "slope_cm-1_per_GPa": 4.5, "kinetic_energy_and_motion": "La 66%, O 27%"}, {"frequency_cm-1": 147, "symmetry": "Bu", "allowed_in": "infrared", "gruneisen_parameter": 0.5, "slope_cm-1_per_GPa": 0.9, "kinetic_energy_and_motion": "La 77%, O 23%"}, {"frequency_cm-1": 152, "symmetry": "Ag", "allowed_in": "Raman", "gruneisen_parameter": 1.7, "slope_cm-1_per_GPa": 3.1, "kinetic_energy_and_motion": "La 63%, O 30%"}, {"frequency_cm-1": 176, "symmetry": "Ag", "allowed_in": "Raman", "gruneisen_parameter": 1.03, "slope_cm-1_per_GPa": 2.1, "kinetic_energy_and_motion": "La 94%"}, {"frequency_cm-1": 206, "symmetry": "Bu", "allowed_in": "infrared", "gruneisen_parameter": 0.99, "slope_cm-1_per_GPa": 2.4, "kinetic_energy_and_motion": "O 87%; stretches La–O"}, {"frequency_cm-1": 219, "symmetry": "Bu", "allowed_in": "infrared", "gruneisen_parameter": 0.83, "slope_cm-1_per_GPa": 2.2, "kinetic_energy_and_motion": "La 55%, O 45%"}, {"frequency_cm-1": 238, "symmetry": "Ag", "allowed_in": "Raman", "gruneisen_parameter": 0.04, "slope_cm-1_per_GPa": 0.1, "kinetic_energy_and_motion": "O 57%, La 42%"}, {"frequency_cm-1": 265, "symmetry": "Ag", "allowed_in": "Raman", "gruneisen_parameter": 0.18, "slope_cm-1_per_GPa": 0.6, "kinetic_energy_and_motion": "O 88%; stretches La–O"}, {"frequency_cm-1": 285, "symmetry": "Au", "allowed_in": "infrared", "gruneisen_parameter": 1.99, "slope_cm-1_per_GPa": 6.7, "kinetic_energy_and_motion": "O 92%; stretches La–O"}, {"frequency_cm-1": 293, "symmetry": "Au", "allowed_in": "infrared", "gruneisen_parameter": 1.83, "slope_cm-1_per_GPa": 6.3, "kinetic_energy_and_motion": "O 94%; stretches La–O"}, {"frequency_cm-1": 295, "symmetry": "Bg", "allowed_in": "Raman", "gruneisen_parameter": 1.76, "slope_cm-1_per_GPa": 6.1, "kinetic_energy_and_motion": "O 97%; stretches La–O"}, {"frequency_cm-1": 307, "symmetry": "Ag", "allowed_in": "Raman", "gruneisen_parameter": 1.2, "slope_cm-1_per_GPa": 4.3, "kinetic_energy_and_motion": "O 97%; stretches La–O"}, {"frequency_cm-1": 314, "symmetry": "Bg", "allowed_in": "Raman", "gruneisen_parameter": 2.27, "slope_cm-1_per_GPa": 8.4, "kinetic_energy_and_motion": "O 95%; stretches La–O"}, {"frequency_cm-1": 319, "symmetry": "Bu", "allowed_in": "infrared", "gruneisen_parameter": 1.55, "slope_cm-1_per_GPa": 5.8, "kinetic_energy_and_motion": "O 96%; stretches La–O"}, {"frequency_cm-1": 325, "symmetry": "Au", "allowed_in": "infrared", "gruneisen_parameter": 2.0, "slope_cm-1_per_GPa": 7.7, "kinetic_energy_and_motion": "O 98%; stretches La–O"}, {"frequency_cm-1": 327, "symmetry": "Ag", "allowed_in": "Raman", "gruneisen_parameter": 1.67, "slope_cm-1_per_GPa": 6.5, "kinetic_energy_and_motion": "O 97%; stretches La–O"}, {"frequency_cm-1": 370, "symmetry": "Bg", "allowed_in": "Raman", "gruneisen_parameter": 1.14, "slope_cm-1_per_GPa": 5.0, "kinetic_energy_and_motion": "O 100%; stretches La–O"}, {"frequency_cm-1": 375, "symmetry": "Bu", "allowed_in": "infrared", "gruneisen_parameter": 0.82, "slope_cm-1_per_GPa": 3.6, "kinetic_energy_and_motion": "O 93%; stretches La–O"}, {"frequency_cm-1": 409, "symmetry": "Ag", "allowed_in": "Raman", "gruneisen_parameter": 1.41, "slope_cm-1_per_GPa": 6.8, "kinetic_energy_and_motion": "O 95%; stretches La–O"}, {"frequency_cm-1": 410, "symmetry": "Bu", "allowed_in": "infrared", "gruneisen_parameter": 1.38, "slope_cm-1_per_GPa": 6.7, "kinetic_energy_and_motion": "O 98%; stretches La–O"}, {"frequency_cm-1": 460, "symmetry": "Bu", "allowed_in": "infrared", "gruneisen_parameter": 1.12, "slope_cm-1_per_GPa": 6.1, "kinetic_energy_and_motion": "O 95%; stretches La–O"}, {"frequency_cm-1": 467, "symmetry": "Ag", "allowed_in": "Raman", "gruneisen_parameter": 1.13, "slope_cm-1_per_GPa": 6.2, "kinetic_energy_and_motion": "O 98%; stretches La–O"}], "bulk_modulus_GPa": 85, "percent_change_of_axes_for_1_percent_of_volume": {"a": 0.39, "b": 0.18, "c": 0.4}}, "ground_state": {"method": "r²SCAN", "program": "dft", "energy_above_hull_meV_per_atom": 0, "magnetic_order": "none"}, "notes_on_the_results": {"notes": ["A separate calculation of its harmonic spectrum, by frozen waves, found no imaginary mode at its own wavevectors.", "The remaining notes are on the crystal's structure and ground state.", "At its size, the gap in r²SCAN is typically 20 to 40% too narrow, by our tests, and can be under half the real one."]}, "run_times": {"this_property": ["r²SCAN relaxation in a fixed cell, 9 runs (14 atoms, 135 k-points): from 12 s (3 steps) to 44 s (5 steps) on 16 vCPUs, summing to 4.1 min.", "r²SCAN DFPT Γ-point phonons with their ground state, 4 runs (14 atoms): from 41 s (80 k-points) to 4.1 min (288 k-points) on 16 vCPUs, summing to 12 min.", "Together these used 4.3 vCPU-hours."]}}